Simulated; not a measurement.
{"formula": "C13H8F2O", "space_group": "C2/c", "property": "Bader charges", "method": {"name": "r²SCAN+rVV10, with Bader's analysis of the density", "program": "our DFT code", "known_error": "In our tests on over 100 crystals, our DFT code's and VASP's mean charges of an element differed by 0.01 e in the median, and by about 0.3 e at most, in perchlorates, where our DFT code's match a calculation with all the electrons."}, "notes": ["Sites are numbered by element in the order of the structure's list, and are given only where an element's atoms differ by 0.05 e or more.", "A Bader charge is not an oxidation state: in a salt it's usually smaller, and in an alloy it also counts how the atoms share the space.", "Our own script averages the atoms' charges, and gives any maximum of the density on a bond between two like atoms of a non-metal or metalloid to those atoms.", "The remaining notes are on the crystal's structure and ground state.", "In a crystal of molecules, the gap in r²SCAN+rVV10 was typically 35 to 45% narrower than by G₀W₀ in our tests."], "structure": {"cell": {"a": 23.092, "b": 6.032, "c": 6.95, "beta": 100.27}, "sites": [["C", "4e", 0, 0.0324, 0.25], ["C", "8f", 0.0569, 0.1523, 0.2668], ["C", "8f", 0.0618, 0.3655, 0.1926], ["C", "8f", 0.1083, 0.0372, 0.3473], ["C", "8f", 0.1165, 0.4617, 0.1959], ["C", "8f", 0.1633, 0.1313, 0.354], ["C", "8f", 0.166, 0.342, 0.2763], ["H", "8f", 0.0231, 0.4583, 0.1294], ["H", "8f", 0.1041, 0.128, 0.9044], ["H", "8f", 0.1208, 0.374, 0.6373], ["H", "8f", 0.2033, 0.0455, 0.4174], ["O", "4e", 0, 0.8286, 0.25], ["F", "8f", 0.2193, 0.4354, 0.2804]], "relaxed_in": "r²SCAN+rVV10", "starting_structure": "a measured one from the Crystallography Open Database"}, "values": {"mean_charges_e": {"C": 0.14, "H": 0.1, "O": -1.19, "F": -0.69}, "charges_of_unlike_sites_e": {"C1": 1.0, "C2": -0.03, "C3": -0.02, "C4": -0.03, "C5": 0.01, "C6": 0.01, "C7": 0.45}, "mean_basin_volumes_Å3": {"C": 10.2, "H": 5.7, "O": 17.3, "F": 17.0}}, "ground_state": {"method": "r²SCAN+rVV10", "program": "our DFT code", "energy_above_hull_meV_per_atom": 250, "magnetic_order": "none"}, "notes_on_the_results": {"notes": ["The basins leave out 3% of the cell, where the density is under 0.001 electrons per bohr³.", "The remaining notes are on the crystal's structure and ground state.", "Its volume ends 9% smaller and its cell's c ends 6% shorter than in the measured structure from which it began. The calculation leaves out thermal and zero-point expansion."]}, "run_times": {"this_property": ["Our DFT code, r²SCAN+rVV10 single point with Bader charges (48 atoms, 100 k-points): 21 s on 16 vCPUs (AMD EPYC)."]}}